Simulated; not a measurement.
{"formula": "SrIrPdGa2", "space_group": "P4/nmm", "property": "plasma frequency and Fermi velocity", "method": {"name": "r²SCAN", "program": "The DFT code and BoltzTraP2 26.3.1", "known_error": "In our tests on 28 metals, its plasma frequencies missed the measured ones by 13% in the median and were mostly too high, most of all in the magnets Fe and FeSn, at 1.7 and 2.6 times the measured."}, "notes": ["BoltzTraP2 interpolated the bands from 126 irreducible k-points. The sums over the Fermi surface are at 300 K, without spin–orbit coupling. The plasma frequency is Drude's, unscreened. All electrons are taken to have one mean free path λ, which isn't calculated. Correlations that make electrons heavier are left out."], "structure": {"origin_choice": 2, "cell": {"a": 4.375, "c": 10.136}, "sites": [["Sr", "2c", 0.25, 0.25, 0.2505], ["Ir", "2c", 0.25, 0.25, 0.6275], ["Pd", "2a", 0.75, 0.25, 0], ["Ga", "2b", 0.75, 0.25, 0.5], ["Ga", "2c", 0.25, 0.25, 0.8726]], "relaxed_in": "r²SCAN", "starting_structure": "a calculated one from the Open Quantum Materials Database"}, "values": {"plasma_frequency_eV": 4.32, "rms_fermi_velocity_1e5_m_per_s": 5.27, "resistivity_times_mean_free_path_1e-16_ohm_m2": 14.6, "lowest_plasma_frequency_eV": 3.56, "highest_plasma_frequency_eV": 4.65, "resistivity_times_mean_free_path_along_best_axis_1e-16_ohm_m2": 12.4, "resistivity_times_mean_free_path_along_worst_axis_1e-16_ohm_m2": 22.4}, "ground_state": {"method": "r²SCAN", "program": "dft", "energy_above_hull_meV_per_atom": 19, "magnetic_order": "none"}, "notes_on_the_results": {"notes": ["The plasma frequency is 4.65 eV in the ab plane and 3.56 along c, with a root mean square of 4.32. On their own k-mesh, these sums have 0.50 states per eV and atom at the Fermi level.", "The resistivity times λ is 12.4 × 10⁻¹⁶ Ω m² in the ab plane and 22.4 along c, with a harmonic mean of 14.6."]}, "run_times": {"this_property": ["r²SCAN single point with band energies (10 atoms, 256 k-points, bands at 50 k-points): 17 s on 4 vCPUs (AMD EPYC).", "r²SCAN single point with band energies, 2 runs (10 atoms, 256 k-points): 11 s (bands at 126 k-points) and 17 s (bands at 320 k-points) on 16 vCPUs (AMD EPYC).", "BoltzTraP2, band interpolation and Boltzmann transport, 2 runs (10 atoms, 10 bands): 7 s (50 irreducible k-points) and 7 s (126 irreducible k-points) on 4 vCPUs (AMD EPYC).", "Together these used 9.5 vCPU-minutes."]}}